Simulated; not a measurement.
{"formula": "Fr2Ga2Sb2O7", "space_group": "P-3m1", "property": "relaxed structure and formation energy", "method": {"name": "r²SCAN", "program": "dft", "known_error": "On oxides and halides in our tests, it missed measured formation enthalpies by 0.07 eV per atom and volumes by 1% on average."}, "notes": ["A learned potential took the relaxation's first steps, and DFT finished it. No distortion of lower symmetry was looked for, except any that an order of spins or orbitals brings, so the crystal may be unstable against one.", "The values with spin–orbit coupling rest on a further run, with no atom moved. All the others leave it out.", "The hull is built from a list of measured and predicted phases of these elements, in the same method. Most of those were relaxed by a learned potential and then loosely by DFT, which in a few left the potential's cell as it was.", "A label such as O1 counts that element's sites, in the structure's order.", "Our list of phases has no other structure of this formula, so none was compared.", "Nearly all the compounds of Fr from which the hull is built are copies of like elements' compounds, so a missing competing phase is likelier than usual.", "Francium has no stable isotope, so this crystal is radioactive.", "The gap in r²SCAN is typically 20 to 30% too narrow, by our tests."], "structure": {"cell": {"a": 5.831, "c": 9.407}, "sites": [["Fr", "2d", "1/3", "2/3", 0.3992], ["Ga", "2c", 0, 0, 0.1893], ["Sb", "2d", "1/3", "2/3", 0.8507], ["O", "1a", 0, 0, 0], ["O", "6i", 0.1708, 0.8292, 0.7369]], "relaxed_in": "r²SCAN", "before_relaxation": {"source": "a guess, made by putting other elements into another crystal's structure, with its cell estimated from like compounds, by learned potentials and a fit to DFT's volumes", "space_group": "P-3m1", "cell": {"a": 5.858, "c": 9.326}, "sites": [["Fr", "2d", "1/3", "2/3", 0.4042], ["Ga", "2c", 0, 0, 0.1935], ["Sb", "2d", "1/3", "2/3", 0.8476], ["O", "1a", 0, 0, 0], ["O", "6i", 0.1708, 0.8292, 0.7294]]}}, "values": {"formation_energy_eV_per_atom": -1.811, "energy_above_hull_meV_per_atom": 0, "band_gap_eV": 3.96, "gap_is_direct": false, "least_direct_gap_eV": 4.0, "density_g_per_cm3": 5.64, "volume_Å3_per_atom": 21.31, "magnetic_order": "none", "formation_energy_with_spin_orbit_eV_per_atom": -1.807, "band_gap_with_spin_orbit_eV": 3.94, "least_direct_gap_with_spin_orbit_eV": 3.98, "dimensions_of_bonding": 3, "is_polar": false, "nearest_neighbours_Å": {"Ga–O": 1.78, "Sb–O": 1.96, "Fr–O": 3.18}, "neighbours": {"Fr": "9 O (6 at 3.18 and 3 at 3.58 Å)", "Ga": "4 O (1 at 1.78 and 3 at 1.86 Å) [GaO₄ tetrahedron]", "Sb": "3 O at 1.96 Å [SbO₃ trigonal pyramid]", "O1": "2 Ga at 1.78 Å (180° apart)", "O2": "1 Ga at 1.86 Å, 1 Sb at 1.96 Å (Ga–O–Sb 125°) and 3 Fr (2 at 3.18 and 1 at 3.58 Å)"}, "shortest_distances_of_other_pairs_Å": {"Ga–Sb": 3.39, "Ga–Ga": 3.56, "Fr–Fr": 3.86, "Fr–Ga": 3.9}, "lowest_mixture_of_other_formulas": [{"formula": "FrSbO2", "space_group": "C2/c", "share_of_atoms": 0.615, "formation_energy_eV_per_atom": -1.589, "structure_is_by_analogy": true}, {"formula": "Ga2O3", "space_group": "C2/m", "share_of_atoms": 0.385, "formation_energy_eV_per_atom": -2.087, "structure_is_from": "the Materials Project"}], "energy_above_that_mixture_meV_per_atom": -30}, "notes_on_the_results": {"notes": ["Through its 4 O, Ga shares corners with 1 Ga (Ga–O–Ga 180°) and 3 Sb. Through its 3 O, Sb shares corners with 3 Ga. That count leaves out Fr.", "The formation energy is relative to bcc Fr (a calculated form, as the solid has never been made), α-Ga, rhombohedral Sb and O₂ molecules.", "The relaxed crystal is itself among the listed phases, one built by analogy with a form of Cs₂Ga₂Sb₂O₇.", "No moments survive from a start with parallel spins.", "The band gap is indirect, from a point near k = (0.25, 0.25, 0.5) to K. The least direct gap lies at K. Here k is in the reciprocal axes of the conventional cell."]}, "run_times": {"relaxation_and_ground_state": ["The learned potential PET-MAD, first guess at the structure, which DFT may not use (13 atoms): 15 s on 4 vCPUs (AMD EPYC).", "r²SCAN single point, 3 runs (13 atoms): from 12 s (36 k-points) to 60 s (36 k-points, spin-polarised) on 4 vCPUs (Intel Xeon), summing to 1.9 min.", "r²SCAN relaxation (13 atoms, 36 k-points, 8 steps): 77 s on 4 vCPUs (Intel Xeon).", "r²SCAN single point with band energies, 2 runs (13 atoms, 36 k-points): 33 s (bands at 48 k-points) and 41 s (bands at 26 k-points) on 4 vCPUs (Intel Xeon).", "r²SCAN+SOC single point with band energies (13 atoms, 36 k-points, bands at 11 k-points): 33 s on 16 vCPUs (Intel Xeon).", "Together these used 27 vCPU-minutes."]}}